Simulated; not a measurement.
{"formula": "C11H7O3Re", "space_group": "P-1", "property": "spin–orbit splittings at the band edges", "method": {"name": "r²SCAN with spin–orbit coupling", "program": "dft", "known_error": "In our tests on 11 semiconductors with no atom heavier than tellurium, r²SCAN's split-off energies were typically 5% under the measured ones (in Carrier and Wei, arXiv:cond-mat/0403409), while its gaps are usually too narrow, and its spin splittings have had only one test against measurement (Sakano et al., arXiv:1205.3005)."}, "notes": ["The bands, and so the gap, were made self-consistent with spin–orbit coupling, with no atom moved.", "The crystal has an inversion, which with time reversal keeps every level twofold, so no band's spins are split.", "Coordinates of k are in the reciprocal axes of the conventional cell.", "The remaining notes are on the crystal's structure and ground state.", "In a crystal of molecules, the gap in r²SCAN+rVV10 was typically 35 to 45% narrower than by G₀W₀ in our tests."], "values": {"r²SCAN_gap_without_the_coupling_eV": 3.8, "r²SCAN_gap_with_the_coupling_eV": 3.77, "valence_top_at": "near k = (0.29, −0.46, 0.5)", "conduction_bottom_at": "zone-boundary point k = (0.5, −0.5, 0.5)", "valence_spin_splitting_meV": 0, "valence_spin_splitting_coefficient_α_eV_Å": 0, "conduction_spin_splitting_meV": 0, "conduction_spin_splitting_coefficient_α_eV_Å": 0}, "structure": {"cell": {"a": 5.925, "b": 6.709, "c": 12.214, "alpha": 94.84, "beta": 90.42, "gamma": 100.72}, "sites": [["Re", "2i", 0.1657, 0.4628, 0.2885], ["H", "2i", 0.0949, 0.8145, 0.959], ["H", "2i", 0.099, 0.7341, 0.4877], ["H", "2i", 0.1908, 0.4534, 0.9358], ["H", "2i", 0.2513, 0.2123, 0.8999], ["H", "2i", 0.2705, 0.3927, 0.6466], ["H", "2i", 0.4513, 0.9157, 0.0925], ["H", "2i", 0.4622, 0.8769, 0.3664], ["C", "2i", 0.0264, 0.3016, 0.7816], ["C", "2i", 0.0671, 0.7746, 0.7322], ["C", "2i", 0.0992, 0.3319, 0.6721], ["C", "2i", 0.116, 0.3027, 0.8967], ["C", "2i", 0.0958, 0.7936, 0.046], ["C", "2i", 0.0969, 0.7369, 0.3993], ["C", "2i", 0.2116, 0.7907, 0.2237], ["C", "2i", 0.281, 0.8438, 0.114], ["C", "2i", 0.2923, 0.8104, 0.3347], ["C", "2i", 0.3276, 0.3401, 0.3914], ["C", "2i", 0.3453, 0.3653, 0.1743], ["O", "2i", 0.2213, 0.9098, 0.7444], ["O", "2i", 0.4286, 0.2696, 0.4549], ["O", "2i", 0.4569, 0.3167, 0.1031]], "relaxed_in": "r²SCAN+rVV10", "starting_structure": "a measured one from the Crystallography Open Database"}, "ground_state": {"method": "r²SCAN+rVV10", "program": "dft", "energy_above_hull_meV_per_atom": 266, "magnetic_order": "none"}, "notes_on_the_results": {"notes": ["Without the coupling, neither edge is a threefold level that lies clear of the other bands, so no split-off energy is given.", "The remaining notes are on the crystal's structure and ground state.", "Its volume ends 6% smaller than in the measured structure from which it began. The calculation leaves out thermal and zero-point expansion."]}, "run_times": {"this_property": ["r²SCAN single point, 2 runs (44 atoms): 12 s (24 k-points) and 37 s (100 k-points) on 16 vCPUs (Intel Xeon).", "r²SCAN single point with band energies, 3 runs (44 atoms, 24 k-points): from 13 s (bands at 15 k-points) to 29 s (bands at 45 k-points) on 16 vCPUs (Intel Xeon), summing to 66 s.", "r²SCAN+SOC single point with band energies (44 atoms, 24 k-points, with a search for the band edges over many further k-points): 46 s on 16 vCPUs (Intel Xeon).", "Together these used 43 vCPU-minutes."]}}